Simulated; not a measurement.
{"material": "amorphous SiO₂/largely crystalline HfO₂ with an oxide layer of 75% P and 25% Zr", "family": "dipole layers between amorphous silica and largely crystalline hafnia", "design": {"dopant": "Zr", "codopant": "P", "share": 75}, "added_cations_1e14_per_cm2": {"P": 5.44, "Zr": 1.81}, "method": "Learned potentials made this structure. NEP89 quenched the two films, and PET-MAD relaxed them, and then, with every mass set to 25 u, melted the middle of the stack at 5000 K, held it at 3200 K for 4.5 ps, cooled it to 1400 K in 9 ps and then to 100 K, and relaxed it. r²SCAN at 500 eV (PAW, Γ point, dipole correction) then relaxed it for up to 12 steps, towards 0.12 eV/Å. Atoms tagged 0 stayed where the potentials put them, and those tagged 2 moved as one body. The undoped stacks' and crystalline oxides' values were calculated beforehand in the DFT code, with the same PAW files. A threshold shift is the vacuum step of a blank, which is the same stack with a layer of HfO₂, less this stack's. In trials with P alone, no chain of bonds joined the silica to the hafnia in 3 of 16 cells. The shift of such a cell is that of two separate faces with the oxide between them, and not of a bonded gate stack.", "check_against_measurements": "This method missed its check: for six elements, differences between mean shifts were 0.32 V off, where 0.25 was allowed and predicting no change gives 0.44. That supports a large change's direction, and not its size. The other quantities are unchecked. No measured shift was compared for P. No measured shift was compared for Zr.", "limits": "There is no silicon channel, gate metal or fixed charge, and the layer was put at the interface by hand. The potentials have no explicit long-range electrostatics. PET-MAD's energies favour large dipoles more than r²SCAN's do, so it probably exaggerates differences between layers. The slab's free faces can set its gap. The melt's height is fixed by an assumed volume for each oxide, which the added thickness mostly repeats.", "note": "This is one small glass. Its step scatters from glass to glass by 0.6 to 1.2 V, depending on the layer, so only the mean of many is a prediction. A state's shares are as the DFT code divides it among the atoms, and another division would give other shares.", "zero_of_the_shifts": "The blank only adds HfO₂ to HfO₂, which should shift nothing, yet its vacuum step lies 0.26 ± 0.05 V from that of the stack with no layer, for an unknown cause. So the zero of these shifts is unsure by about that much, and those from the blank were mostly more negative than the measured ones.", "threshold_shift_of_all_cells_V": {"mean": -0.471, "standard_error": 0.108, "cells": 128, "mean_from_the_stack_with_no_layer": -0.206}, "r2SCAN": {"vacuum_step_hafnia_less_silica_eV": 0.026, "slab_gap_eV": 3.369, "highest_filled_state_shares": {"O": 0.96, "Si": 0.0, "Hf": 0.04, "Zr": 0.0, "P": 0.0}, "lowest_empty_state_shares": {"O": 0.32, "Si": 0.02, "Hf": 0.02, "Zr": 0.62, "P": 0.01}, "threshold_shift_V": -1.867, "largest_force_left_eV_per_angstrom": 0.081, "dopants": {"P": {"effective_coordination_number": 3.9, "oxygen_bond_angstrom": 1.534, "share_of_its_oxygens_on_Si": 0.05, "share_of_its_oxygens_on_Hf": 0.62}, "Zr": {"effective_coordination_number": 4.87, "oxygen_bond_angstrom": 2.052, "share_of_its_oxygens_on_Si": 0.33, "share_of_its_oxygens_on_Hf": 0.33}}, "Si_O_Si_bridges": 46, "oxygens_on_one_Si": 4, "O_O_bonds": 0}, "structure_from_the_learned_potentials": {"cell_angstrom": [10.5, 10.5, 30.0], "elements": "O Si O Si O O Si Si O Si O Si O O O O Si O O O O Si Si O O O Si O O O O O Si O O O O Si O O O O Si O O Si Si Si O O O Si O O Si O O O O O O Si Si O O O O O Si Si Si Si O Hf O O Hf O O O Hf Hf O O O Hf O Hf O Hf O O Hf O O O O Hf O O O O O Hf Hf O O Hf Hf O O Hf Hf O Hf O O Hf O O O O O O O O Hf O Hf O Hf O O O O O O Hf O O O Hf Hf Hf O Zr O P O O O P O O O P Zr O O P O O O O O P O O O O P", "tags": "001110000111110001010111100110010101011101101011111100110110000000000011112222222112121111212222121111112121222222222121111222211122121211112111111111111111111111111111111", "positions_angstrom": [[10.264, 2.8, 5.334], [2.263, 7.018, 6.879], [4.419, 5.828, 12.444], [7.643, 0.701, 11.815], [4.282, 7.527, 10.487], [3.798, 2.827, 8.124], [10.419, 5.594, 7.374], [8.931, 3.667, 5.843], [3.517, 6.931, 5.876], [5.041, 7.227, 11.91], [5.554, 1.922, 9.655], [4.174, 2.727, 9.677], [7.883, 4.658, 11.833], [4.974, 10.22, 10.913], [2.628, 7.058, 8.459], [5.298, 7.05, 7.7], [6.586, 6.3, 8.292], [9.234, 0.733, 12.001], [7.691, 7.498, 8.357], [8.904, 6.584, 10.493], [1.378, 5.684, 6.696], [10.225, 1.508, 10.987], [5.232, 9.975, 12.534], [9.37, 2.301, 9.842], [0.769, 0.347, 10.644], [4.754, 1.205, 6.182], [3.985, 2.627, 6.519], [7.392, 0.281, 10.26], [0.714, 2.602, 11.681], [5.816, 10.239, 8.153], [1.142, 0.468, 5.965], [4.763, 8.47, 12.892], [9.658, 3.0, 8.404], [4.507, 0.426, 13.602], [2.437, 2.69, 5.971], [2.79, 3.811, 12.408], [10.167, 6.987, 8.151], [7.516, 5.978, 11.023], [4.282, 4.198, 10.32], [6.846, 10.158, 12.746], [7.506, 3.908, 5.057], [1.713, 8.427, 10.477], [5.885, 0.34, 9.681], [3.308, 9.922, 7.275], [9.342, 2.964, 13.393], [5.055, 7.336, 6.112], [0.668, 9.471, 9.833], [9.08, 7.535, 9.204], [6.566, 5.615, 9.75], [7.11, 2.2, 12.213], [9.639, 8.93, 9.782], [3.447, 4.95, 11.496], [1.452, 8.335, 6.371], [1.031, 9.946, 8.371], [2.736, 7.257, 10.038], [3.12, 1.901, 10.647], [5.306, 8.948, 5.889], [2.319, 5.887, 10.812], [6.646, 7.072, 11.833], [5.923, 6.235, 5.247], [10.247, 4.506, 8.557], [1.723, 9.815, 6.949], [6.281, 4.722, 5.818], [6.855, 5.044, 7.307], [4.933, 3.802, 5.89], [8.547, 2.899, 7.226], [9.44, 5.187, 6.153], [0.447, 2.175, 7.819], [0.943, 2.064, 6.25], [4.836, 10.209, 6.847], [2.304, 2.329, 11.972], [7.938, 3.44, 12.839], [5.251, 2.882, 14.894], [0.538, 8.946, 19.794], [0.609, 6.395, 24.88], [0.604, 8.837, 24.941], [9.358, 2.449, 24.518], [2.354, 6.444, 22.921], [4.104, 6.394, 24.878], [2.356, 1.196, 22.937], [2.355, 7.69, 24.51], [2.25, 5.575, 20.859], [7.704, 0.688, 17.64], [9.355, 9.169, 23.128], [8.782, 5.604, 18.951], [5.858, 2.449, 24.519], [2.05, 10.043, 18.944], [5.69, 1.076, 20.688], [2.796, 0.581, 16.611], [4.045, 6.76, 17.905], [5.852, 6.448, 22.92], [6.921, 3.876, 16.665], [0.608, 5.031, 23.403], [2.356, 3.914, 23.122], [7.606, 8.837, 24.943], [0.606, 3.593, 24.938], [7.676, 5.304, 21.277], [9.355, 7.692, 24.511], [3.844, 1.411, 19.183], [3.955, 8.196, 19.172], [5.968, 2.992, 20.176], [9.058, 8.254, 20.224], [3.998, 0.158, 21.326], [2.739, 3.176, 18.688], [4.106, 10.283, 23.419], [0.413, 4.894, 21.262], [9.358, 6.444, 22.924], [9.451, 6.255, 20.726], [7.607, 10.285, 23.421], [5.857, 3.919, 23.124], [7.607, 1.151, 24.896], [2.356, 2.446, 24.519], [0.606, 10.283, 23.42], [9.36, 3.915, 23.12], [7.609, 5.031, 23.4], [0.609, 1.15, 24.896], [4.104, 8.835, 24.939], [0.784, 0.628, 17.345], [4.107, 1.149, 24.895], [2.7, 8.082, 16.864], [1.004, 7.172, 20.577], [0.233, 1.819, 15.853], [2.537, 3.217, 20.66], [5.857, 9.173, 23.132], [7.609, 3.594, 24.934], [5.856, 1.2, 22.937], [5.855, 7.691, 24.51], [7.271, 4.003, 14.242], [7.733, 5.696, 17.35], [6.907, 7.028, 15.866], [4.106, 5.03, 23.402], [2.355, 9.169, 23.128], [4.225, 5.264, 21.304], [9.357, 1.196, 22.938], [5.86, 10.211, 19.15], [7.604, 6.396, 24.874], [1.201, 1.957, 18.823], [2.295, 1.128, 20.742], [2.696, 3.402, 14.969], [5.868, 5.815, 18.538], [4.105, 3.592, 24.935], [7.977, 9.774, 19.312], [4.003, 10.0, 18.201], [5.954, 4.901, 20.405], [9.519, 6.865, 13.896], [0.589, 2.892, 14.282], [7.353, 1.703, 15.413], [3.002, 4.223, 16.252], [1.726, 4.162, 17.099], [0.893, 6.943, 15.646], [0.484, 4.861, 14.518], [6.638, 3.175, 15.356], [2.174, 1.563, 13.416], [7.551, 8.235, 17.851], [7.122, 9.643, 15.755], [1.172, 8.05, 16.71], [3.718, 1.491, 15.064], [9.302, 5.661, 16.151], [3.987, 3.275, 17.03], [10.188, 6.112, 14.95], [0.794, 10.352, 21.24], [0.656, 9.391, 16.205], [0.519, 7.704, 18.033], [7.488, 0.148, 21.043], [5.197, 8.498, 16.912], [6.855, 0.587, 16.426], [9.856, 10.266, 18.661], [2.99, 5.384, 18.98], [5.346, 0.701, 16.55], [3.629, 5.59, 16.109], [6.677, 8.331, 16.582]]}, "structure_after_r2SCAN": {"cell_angstrom": [10.5, 10.5, 30.0], "elements": "O Si O Si O O Si Si O Si O Si O O O O Si O O O O Si Si O O O Si O O O O O Si O O O O Si O O O O Si O O Si Si Si O O O Si O O Si O O O O O O Si Si O O O O O Si Si Si Si O Hf O O Hf O O O Hf Hf O O O Hf O Hf O Hf O O Hf O O O O Hf O O O O O Hf Hf O O Hf Hf O O Hf Hf O Hf O O Hf O O O O O O O O Hf O Hf O Hf O O O O O O Hf O O O Hf Hf Hf O Zr O P O O O P O O O P Zr O O P O O O O O P O O O O P", "tags": "001110000111110001010111100110010101011101101011111100110110000000000011112222222112121111212222121111112121222222222121111222211122121211112111111111111111111111111111111", "positions_angstrom": [[10.264, 2.8, 5.334], [2.263, 7.018, 6.879], [4.406, 5.875, 12.417], [7.523, 0.745, 11.852], [4.23, 7.603, 10.494], [3.798, 2.827, 8.124], [10.419, 5.594, 7.374], [8.931, 3.667, 5.843], [3.517, 6.931, 5.876], [4.988, 7.308, 11.919], [5.469, 1.907, 9.688], [4.102, 2.737, 9.699], [7.728, 4.722, 11.831], [4.88, 10.247, 10.941], [2.628, 7.058, 8.459], [5.298, 7.05, 7.7], [6.586, 6.3, 8.292], [9.117, 0.801, 12.024], [7.691, 7.498, 8.357], [8.872, 6.602, 10.496], [1.378, 5.684, 6.696], [10.112, 1.546, 10.995], [5.092, 10.054, 12.586], [9.281, 2.291, 9.804], [0.661, 0.383, 10.656], [4.754, 1.205, 6.182], [3.985, 2.627, 6.519], [7.308, 0.262, 10.306], [0.58, 2.7, 11.613], [5.816, 10.239, 8.153], [1.142, 0.468, 5.965], [4.669, 8.525, 12.923], [9.658, 3.0, 8.404], [4.312, 0.507, 13.622], [2.437, 2.69, 5.971], [2.705, 3.885, 12.4], [10.167, 6.987, 8.151], [7.454, 6.062, 11.034], [4.235, 4.216, 10.322], [6.704, 10.251, 12.816], [7.506, 3.908, 5.057], [1.667, 8.466, 10.467], [5.814, 0.33, 9.704], [3.308, 9.922, 7.275], [9.135, 3.02, 13.351], [5.055, 7.336, 6.112], [0.62, 9.512, 9.833], [9.074, 7.54, 9.201], [6.521, 5.659, 9.756], [6.944, 2.246, 12.178], [9.603, 8.955, 9.743], [3.416, 4.994, 11.492], [1.452, 8.335, 6.371], [1.031, 9.946, 8.371], [2.7, 7.302, 10.037], [3.001, 1.966, 10.665], [5.306, 8.948, 5.889], [2.289, 5.937, 10.812], [6.593, 7.201, 11.788], [5.923, 6.235, 5.247], [10.247, 4.506, 8.557], [1.723, 9.815, 6.949], [6.281, 4.722, 5.818], [6.855, 5.044, 7.307], [4.933, 3.802, 5.89], [8.547, 2.899, 7.226], [9.44, 5.187, 6.153], [0.447, 2.175, 7.819], [0.943, 2.064, 6.25], [4.836, 10.209, 6.847], [2.152, 2.428, 11.972], [7.729, 3.502, 12.826], [4.91, 3.062, 14.848], [0.051, 9.13, 19.79], [0.061, 6.628, 24.891], [0.056, 9.069, 24.952], [8.81, 2.681, 24.53], [1.806, 6.677, 22.932], [3.556, 6.626, 24.889], [1.807, 1.429, 22.948], [1.806, 7.923, 24.521], [1.716, 5.736, 20.872], [7.257, 0.939, 17.722], [8.807, 9.402, 23.139], [8.283, 5.813, 18.959], [5.309, 2.681, 24.53], [1.571, 10.228, 18.921], [5.171, 1.302, 20.72], [2.404, 0.763, 16.587], [3.54, 6.945, 17.907], [5.304, 6.681, 22.931], [6.518, 4.108, 16.61], [0.06, 5.264, 23.414], [1.807, 4.147, 23.133], [7.058, 9.069, 24.954], [0.058, 3.826, 24.949], [7.142, 5.536, 21.282], [8.807, 7.925, 24.522], [3.36, 1.626, 19.21], [3.475, 8.4, 19.148], [5.418, 3.227, 20.216], [8.562, 8.474, 20.239], [3.467, 0.385, 21.332], [2.302, 3.376, 18.687], [3.558, 10.516, 23.43], [-0.143, 5.104, 21.278], [8.81, 6.677, 22.935], [8.92, 6.467, 20.756], [7.059, 10.517, 23.432], [5.309, 4.152, 23.135], [7.059, 1.384, 24.907], [1.808, 2.679, 24.53], [0.058, 10.516, 23.431], [8.811, 4.147, 23.131], [7.061, 5.263, 23.412], [0.061, 1.382, 24.907], [3.556, 9.068, 24.95], [0.345, 0.793, 17.363], [3.559, 1.382, 24.906], [2.194, 8.198, 16.835], [0.502, 7.352, 20.544], [-0.163, 2.002, 15.867], [1.998, 3.454, 20.65], [5.309, 9.406, 23.143], [7.061, 3.826, 24.945], [5.308, 1.433, 22.948], [5.307, 7.924, 24.521], [7.009, 4.082, 14.192], [7.247, 5.931, 17.371], [6.447, 7.278, 15.872], [3.557, 5.263, 23.414], [1.807, 9.402, 23.139], [3.687, 5.488, 21.312], [8.808, 1.428, 22.949], [5.377, 10.429, 19.181], [7.056, 6.629, 24.885], [0.768, 2.151, 18.809], [1.764, 1.349, 20.752], [2.393, 3.542, 14.957], [5.373, 6.014, 18.546], [3.557, 3.824, 24.946], [7.498, 10.002, 19.363], [3.546, 10.214, 18.225], [5.418, 5.137, 20.434], [9.017, 6.858, 13.822], [0.319, 3.038, 14.335], [6.997, 1.886, 15.451], [2.661, 4.378, 16.242], [1.35, 4.302, 17.037], [0.355, 7.172, 15.574], [0.059, 4.987, 14.605], [6.293, 3.355, 15.324], [1.949, 1.677, 13.417], [7.038, 8.439, 17.908], [6.716, 9.868, 15.828], [0.67, 8.226, 16.681], [3.415, 1.606, 15.052], [8.824, 5.851, 16.166], [3.634, 3.476, 17.066], [9.705, 6.231, 14.948], [0.286, 10.549, 21.228], [0.211, 9.592, 16.187], [-0.007, 7.894, 17.995], [6.974, 0.374, 21.079], [4.715, 8.748, 16.894], [6.456, 0.812, 16.48], [9.388, 10.46, 18.65], [2.482, 5.593, 18.976], [4.95, 0.95, 16.578], [3.241, 5.759, 16.076], [6.199, 8.557, 16.618]]}, "run_times": ["melt and quench of 2 cells with the learned potential PET-MAD, 64 runs (171 atoms): 2,041 to 5,690 s each on 4 vCPUs (AMD EPYC, Intel Xeon).", "r²SCAN relaxation, 128 runs (171 atoms): 149 to 889 s each on 16 vCPUs (AMD EPYC, Intel Xeon).", "HSE06 single point, 4 runs (171 atoms): 454 to 640 s each on 16 vCPUs (AMD EPYC, Intel Xeon)."]}